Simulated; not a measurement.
{"series": "Cu through sheets with a six-atom hole (one ring) whose 6 rim atoms each carry one H", "what_changes": "the sheet", "about": "These values are gathered from the members' own records, and the series may have further members that aren't given here. A pair of members is compared in the methods that have both. The methods disagree on it if two put it in opposite orders, each by more than any stated margin, and it's otherwise too close to tell if one is within that margin. Signs are counted likewise. A percentage is null where the mean size is within the margin. Agreement between methods doesn't show that they're right.", "quantities": [{"quantity": "the barrier for one neutral atom to pass through, from where it lands on the upper face (0 where it falls into the opening; a low one can hide a deep trap, as it leaves out the energy to get away), in eV", "methods_and_checks": ["Plane-wave PAW DFT in our DFT code, on a neutral, free-standing sheet. r²SCAN+rVV10 (in TaS₂ and NbS₂, rev-vdW-DF2) relaxed the minima and paths, which the learned potential PET-MAD-S 1.6 proposed, and the other functionals are single points at its structures. The barriers are unchecked, as we found no measured one for a metal's passage through a known opening. Against related measurements, mostly on supported sheets or bulk crystals, r²SCAN+rVV10 missed two of our marks. Taking a top under the free atom's energy plus 0.3 eV as passable, it gave 4 of 5 reported outcomes (3 of them inferred with DFT's help), but not the only one that was blocked, Au at bilayer silica. For K on graphene it gave a binding 46% (0.46 eV) stronger, and a height just over 7% lower, than those on graphite, against marks of 25% and 7%. It met our marks on 6 bond lengths in graphene's holes (1.2% off on average; 4 are EXAFS fits of N-doped carbon powders) and on adatoms' sites and magnetism (5 of 6 right, but not Co's site). The search can miss a lower path or minimum. A second one, with other random starts and twice the effort, moved 5 of 58 random cases' barriers by over 0.1 eV: one down by 0.4 eV (53%), and four up by 8 to 14%. Another learned potential led DFT to a barrier over 0.1 eV lower in 2 of 27 (by 4 to 5%), and to such a deeper minimum in 1 of 28 (by 7% of its binding). Cells about twice as large moved 10 barriers by 0.05 eV on average (1.5% of their mean, but 45% of the smallest), and their binding energies by up to 7%, though the cases that depend most on the k-mesh weren't among them. In 4 cases VASP, on the same structures, differed by up to 0.02 eV in the barrier (at most 8%) and up to 0.13 eV in the binding energy (29% of that one)."], "members": [{"member": "graphene", "note": "The top is a crossing of two electronic states, and not a smooth saddle. Other functionals would put that crossing elsewhere, so their single points there are probably too low.", "r²SCAN+rVV10": 0.95, "HSE06+rVV10": 1.15, "rev-vdW-DF2": 1.02, "RPBE": 1.11}, {"member": "monolayer h-BN", "r²SCAN+rVV10": 0.61, "HSE06+rVV10": 0.69, "rev-vdW-DF2": 0.55, "RPBE": 0.57}], "agreement": {"margin": 0.1, "all methods": {"on_each_member's_sign": {"agree": 2, "disagree": 0}, "on_each_pair's_order": {"agree": 1, "disagree": 0}}, "HSE06+rVV10 against r²SCAN+rVV10": {"on_each_member's_sign": {"agree": 2, "disagree": 0}, "on_each_pair's_order": {"agree": 1, "disagree": 0}, "mean_difference": 0.14, "mean_absolute_difference_as_percent_of_the_mean_size": 17.9, "mean_absolute_difference_in_changes_between_members_as_percent_of_their_mean_size": 35.3}, "rev-vdW-DF2 against r²SCAN+rVV10": {"on_each_member's_sign": {"agree": 2, "disagree": 0}, "on_each_pair's_order": {"agree": 1, "disagree": 0}, "mean_difference": 0.005, "mean_absolute_difference_as_percent_of_the_mean_size": 8.3, "mean_absolute_difference_in_changes_between_members_as_percent_of_their_mean_size": 38.2}, "RPBE against r²SCAN+rVV10": {"on_each_member's_sign": {"agree": 2, "disagree": 0}, "on_each_pair's_order": {"agree": 1, "disagree": 0}, "mean_difference": 0.06, "mean_absolute_difference_as_percent_of_the_mean_size": 12.8, "mean_absolute_difference_in_changes_between_members_as_percent_of_their_mean_size": 58.8}}}, {"quantity": "the atom's binding energy in the deepest minimum that was found at the opening with the sheet's atoms in their places, from the free atom (positive where it binds), in eV", "methods_and_checks": ["Plane-wave PAW DFT in our DFT code, on a neutral, free-standing sheet. r²SCAN+rVV10 (in TaS₂ and NbS₂, rev-vdW-DF2) relaxed the minima and paths, which the learned potential PET-MAD-S 1.6 proposed, and the other functionals are single points at its structures. The barriers are unchecked, as we found no measured one for a metal's passage through a known opening. Against related measurements, mostly on supported sheets or bulk crystals, r²SCAN+rVV10 missed two of our marks. Taking a top under the free atom's energy plus 0.3 eV as passable, it gave 4 of 5 reported outcomes (3 of them inferred with DFT's help), but not the only one that was blocked, Au at bilayer silica. For K on graphene it gave a binding 46% (0.46 eV) stronger, and a height just over 7% lower, than those on graphite, against marks of 25% and 7%. It met our marks on 6 bond lengths in graphene's holes (1.2% off on average; 4 are EXAFS fits of N-doped carbon powders) and on adatoms' sites and magnetism (5 of 6 right, but not Co's site). The search can miss a lower path or minimum. A second one, with other random starts and twice the effort, moved 5 of 58 random cases' barriers by over 0.1 eV: one down by 0.4 eV (53%), and four up by 8 to 14%. Another learned potential led DFT to a barrier over 0.1 eV lower in 2 of 27 (by 4 to 5%), and to such a deeper minimum in 1 of 28 (by 7% of its binding). Cells about twice as large moved 10 barriers by 0.05 eV on average (1.5% of their mean, but 45% of the smallest), and their binding energies by up to 7%, though the cases that depend most on the k-mesh weren't among them. In 4 cases VASP, on the same structures, differed by up to 0.02 eV in the barrier (at most 8%) and up to 0.13 eV in the binding energy (29% of that one)."], "members": [{"member": "graphene", "note": "The top is a crossing of two electronic states, and not a smooth saddle. Other functionals would put that crossing elsewhere, so their single points there are probably too low.", "r²SCAN+rVV10": 0.89, "HSE06+rVV10": 0.56, "rev-vdW-DF2": 0.69, "RPBE": 0.25}, {"member": "monolayer h-BN", "r²SCAN+rVV10": 0.65, "HSE06+rVV10": 0.3, "rev-vdW-DF2": 0.41, "RPBE": 0.0}], "agreement": {"margin": 0.1, "all methods": {"on_each_member's_sign": {"agree": 1, "disagree": 0, "too_close_to_tell": 1}, "on_each_pair's_order": {"agree": 1, "disagree": 0}}, "HSE06+rVV10 against r²SCAN+rVV10": {"on_each_member's_sign": {"agree": 2, "disagree": 0}, "on_each_pair's_order": {"agree": 1, "disagree": 0}, "mean_difference": -0.34, "mean_absolute_difference_as_percent_of_the_mean_size": 44.2, "mean_absolute_difference_in_changes_between_members_as_percent_of_their_mean_size": 8.3}, "rev-vdW-DF2 against r²SCAN+rVV10": {"on_each_member's_sign": {"agree": 2, "disagree": 0}, "on_each_pair's_order": {"agree": 1, "disagree": 0}, "mean_difference": -0.22, "mean_absolute_difference_as_percent_of_the_mean_size": 28.6, "mean_absolute_difference_in_changes_between_members_as_percent_of_their_mean_size": 16.7}, "RPBE against r²SCAN+rVV10": {"on_each_member's_sign": {"agree": 1, "disagree": 0, "too_close_to_tell": 1}, "on_each_pair's_order": {"agree": 1, "disagree": 0}, "mean_difference": -0.645, "mean_absolute_difference_as_percent_of_the_mean_size": 83.8, "mean_absolute_difference_in_changes_between_members_as_percent_of_their_mean_size": 4.2}}}]}